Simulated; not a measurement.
{"formula": "CaMg5Se6", "space_group": "C2/m", "property": "band gap under pressure", "method": {"name": "r²SCAN, from cells of slightly less and more volume with the shape and atoms relaxed, at 0 K", "program": "dft", "known_error": "In our tests of r²SCAN on nine mostly stiff crystals without moments, the gap's dE/d ln V was on average 1.0 eV from the measured one and its dE/dP 7 meV per GPa, though a soft crystal's error per GPa can be many times that."}, "notes": ["The remaining notes are on the crystal's structure and ground state.", "The gap in r²SCAN is typically 20 to 30% too narrow, by our tests."], "caution": "Some of these results are doubtful; see the notes after them.", "values": {"gap_slope_with_pressure_meV_per_GPa": 28.9, "gap_slope_with_log_volume_eV": -1.82, "least_direct_gap_slope_with_log_volume_eV": null, "hydrostatic_bulk_modulus_GPa": 62.9}, "structure": {"cell": {"a": 6.803, "b": 11.792, "c": 6.801, "beta": 109.43}, "sites": [["Ca", "2a", 0, 0, 0], ["Mg", "2d", 0, 0.5, 0.5], ["Mg", "4g", 0, 0.3321, 0], ["Mg", "4h", 0, 0.166, 0.5], ["Se", "4i", 0.259, 0, 0.7401], ["Se", "8j", 0.2409, 0.327, 0.7446]], "relaxed_in": "r²SCAN", "starting_structure": "a calculated one from the Alexandria database"}, "ground_state": {"method": "r²SCAN", "program": "dft", "energy_above_hull_meV_per_atom": 26, "band_gap_eV": 2.83, "magnetic_order": "none"}, "notes_on_the_results": {"notes": ["With 2% less and more volume (steps of 0.02 in ln V), and the shape and atoms relaxed, the pressure changes by +1.31 and −1.21 GPa, which is a bulk modulus of 62.9 GPa. Each 1% of volume changes a by 0.33%, b by 0.34% and c by 0.33%, and the angles too.", "The r²SCAN gap changes by +36 meV when squeezed and by −36 meV when stretched, so dE/d ln V is −1.82 eV and dE/dP is 28.9 meV per GPa.", "The least direct gap changes by +53 meV when squeezed and by −74 meV when stretched. Those make no single slope. The squeezed side alone gives a dE/d ln V of −2.67 eV and the stretched side −3.69, and neither counts as a result."]}, "run_times": {"this_property": ["r²SCAN relaxation in a fixed cell, 7 runs (12 atoms, 180 k-points): from 11 s (1 step) to 17 s (3 steps) on 16 vCPUs (AMD EPYC), summing to 1.7 min.", "r²SCAN single point with band energies, 3 runs (12 atoms, 36 k-points, bands at 45 k-points): 15 to 20 s each on 4 vCPUs (AMD EPYC), summing to 53 s.", "Together these used 30 vCPU-minutes."]}}